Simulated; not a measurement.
{"formula": "LaPdGa5", "space_group": "P4/mmm", "property": "plasma frequency and Fermi velocity", "method": {"name": "r²SCAN", "program": "The DFT code and BoltzTraP2 26.3.1", "known_error": "In our tests on 28 metals, its plasma frequencies missed the measured ones by 13% in the median and were mostly too high, most of all in the magnets Fe and FeSn, at 1.7 and 2.6 times the measured."}, "notes": ["BoltzTraP2 interpolated the bands from 360 irreducible k-points. The sums over the Fermi surface are at 300 K, without spin–orbit coupling. The plasma frequency is Drude's, unscreened. All electrons are taken to have one mean free path λ, which isn't calculated. Correlations that make electrons heavier are left out."], "structure": {"cell": {"a": 4.441, "c": 7.044}, "sites": [["La", "1a", 0, 0, 0], ["Pd", "1b", 0, 0, 0.5], ["Ga", "1c", 0.5, 0.5, 0], ["Ga", "4i", 0, 0.5, 0.3085]], "relaxed_in": "r²SCAN", "starting_structure": "a calculated one from the Alexandria database"}, "values": {"plasma_frequency_eV": 5.53, "rms_fermi_velocity_1e5_m_per_s": 7.78, "resistivity_times_mean_free_path_1e-16_ohm_m2": 13.1, "lowest_plasma_frequency_eV": 4.64, "highest_plasma_frequency_eV": 5.93, "resistivity_times_mean_free_path_along_best_axis_1e-16_ohm_m2": 11.7, "resistivity_times_mean_free_path_along_worst_axis_1e-16_ohm_m2": 17.3}, "ground_state": {"method": "r²SCAN", "program": "dft", "energy_above_hull_meV_per_atom": 119, "magnetic_order": "none"}, "notes_on_the_results": {"notes": ["The plasma frequency is 5.93 eV in the ab plane and 4.64 along c, with a root mean square of 5.53. On their own k-mesh, these sums have 0.38 states per eV and atom at the Fermi level.", "The resistivity times λ is 11.7 × 10⁻¹⁶ Ω m² in the ab plane and 17.3 along c, with a harmonic mean of 13.1."]}, "run_times": {"this_property": ["r²SCAN single point with band energies, 2 runs (7 atoms, 384 k-points): 14 s (bands at 65 k-points) and 16 s (bands at 147 k-points) on 4 vCPUs (AMD EPYC).", "r²SCAN single point with band energies, 3 runs (7 atoms, 384 k-points): from 9 s (bands at 320 k-points) to 11 s (bands at 360 k-points) on 16 vCPUs (AMD EPYC), summing to 31 s.", "BoltzTraP2, band interpolation and Boltzmann transport, 3 runs (7 atoms, 4 bands): from 8 s (65 irreducible k-points) to 13 s (360 irreducible k-points) on 4 vCPUs (AMD EPYC), summing to 30 s.", "Together these used 12 vCPU-minutes."]}}